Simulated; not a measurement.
{"material": "Fe(110) on CaO(001) (rock salt structure)", "family": "metal films on oxides and halides", "design": {"metal": "Fe(110)", "substrate": "CaO(001)"}, "interface": "Fe(110) on CaO(001) (rock salt structure)", "metal_structure": "bcc", "model": "A clean film on a clean face, at 0 K. It is strained to a common cell with at least six of its atoms to a layer, and never to a smaller one or a multiple of that, even where the two lattices match, so it usually meets the face at many different sites. The work of adhesion is the work to part them, or twice the metal's surface energy if that is less. The contact angle follows from it by the Young–Dupré equation.", "method": "r²SCAN+rVV10 with PAW at 450 eV, in the DFT code. The learned potential PET-MAD searched for the face's reconstruction and the film's placing, and DFT relaxed the lowest that it found, with the ceramic's lower half held and the film's outer layers rigid. There is no dipole correction. Each material's crystal and surface energy, and an insulator's band edges, were calculated once beforehand, and aren't among this design's timed runs.", "check_against_measurements": {"summary": "The work of adhesion was compared with published wetting, mostly read at second hand (Harding 1970, Ogino 1973, Li 1992, Gladkikh 2015, and others). Nearly all is of liquid drops, whose works were divided by 0.78, the median ratio of the liquids' measured tensions to the calculated surface energies. On 46 pairs, changes were 0.73 J/m² off, against 0.84 for predicting none, but changes of substrate alone were no better than predicting none, and Fe, Co and Ni on silica came out about 1 J/m² too low. So the least change is supported only for a change of metal. A single contact angle, fitted to all pairs, does better, at 0.60. Pairs that reacted in the laboratory were left out, though some are allowed here, such as Ti on MgO. The angle was not scored, and the height and the barrier are unchecked. Three pairs that were found later, on Y₂O₃ and BaTiO₃, were missed by 0.4 to 0.6 J/m², and leave those figures nearly as they are. Only 16 of the listed crystals were compared, so the rest are unchecked, as are films of Sb, Bi and compounds.", "properties": {"work of adhesion": {"bar": "missed, with an error in a change of 0.73 J/m² where at most 0.45 was allowed, and 73% of signs right where 80% were needed", "least_change_taken_as_resolved": "0.8 J/m²"}}, "failed": {"a work of adhesion's change between two substrates": "an error in a change of 0.68 J/m², against a bar of 0.45 and 0.60 for predicting no change"}}, "warnings": ["PET-MAD has no spin and distorts iron films, so this placing is little better than random. A defect left in the film can lower the work by about 0.25 J/m².", "The pair was screened for reactions by a potential with no spin, which can miss this metal's."], "work_of_adhesion_J_per_m2": 1.0, "work_to_part_J_per_m2": 1.0, "work_to_part_before_sides_relax_J_per_m2": 1.92, "work_to_part_by_PET_MAD_J_per_m2": 1.26, "contact_angle_degrees": 130, "metal_surface_energy_J_per_m2": 2.84, "ceramic_surface_energy_mean_of_both_faces_J_per_m2": 0.93, "first_layer_above_highest_ceramic_atom_angstrom": 2.45, "first_layer_to_nearest_ceramic_atom": {"Fe–Ca": {"least_angstrom": 2.85, "mean_angstrom": 2.96}, "Fe–O": {"least_angstrom": 2.03, "mean_angstrom": 2.85}}, "area_angstrom2": 57.1, "film_principal_strains": [0.0123, -0.0209], "angle_as_laid_between_film_shortest_in_plane_bond_and_face_shortest_repeat_degrees": 15.9, "k_mesh": [5, 2, 1], "electron_barrier_with_HSE06_edges_eV": 1.86, "ceramic_HSE06_gap_on_its_mesh_eV": 5.31, "barrier_range_over_the_middle_atoms_eV": 0.42, "barrier_definition": "The bulk's HSE06 conduction edge, lined up on the electrostatic potential at the slab's middle atoms, less the slab's r²SCAN+rVV10 Fermi level. The range is the span of those atoms' line-ups. That span is between single sites of a thin, relaxed slab, and isn't the mean's error. In 101 test designs the innermost atoms alone moved the mean by at most about 0.25 eV.", "bulk_HSE06_and_r2SCAN_edges_seconds_on_16_CPUs": 8, "structure_relaxed_by_PET_MAD": {"cell_angstrom": [[3.38, 3.38, 0.0], [-6.76, 10.139, 0.0], [0.0, 0.0, 26.244]], "elements": ["Ca", "Ca", "Ca", "Ca", "Ca", "O", "O", "O", "O", "O", "Ca", "Ca", "Ca", "Ca", "Ca", "O", "O", "O", "O", "O", "Ca", "Ca", "Ca", "Ca", "Ca", "O", "O", "O", "O", "O", "Ca", "Ca", "Ca", "Ca", "Ca", "O", "O", "O", "O", "O", "Fe", "Fe", "Fe", "Fe", "Fe", "Fe", "Fe", "Fe", "Fe", "Fe", "Fe", "Fe", "Fe", "Fe", "Fe", "Fe", "Fe", "Fe", "Fe", "Fe", "Fe", "Fe", "Fe", "Fe", "Fe", "Fe", "Fe", "Fe", "Fe", "Fe", "Fe", "Fe", "Fe", "Fe", "Fe", "Fe", "Fe", "Fe", "Fe", "Fe"], "positions_angstrom": [[-1.69, 8.449, 5.5], [-5.07, 8.449, 5.5], [-5.07, 11.829, 5.5], [1.69, 5.069, 5.5], [-1.69, 5.069, 5.5], [-3.38, 10.139, 5.522], [-3.38, 13.518, 5.522], [0.0, 3.379, 5.522], [-0.0, 6.759, 5.522], [-3.38, 6.759, 5.522], [-3.38, 6.76, 7.859], [-3.38, 10.139, 7.859], [0.0, 0.0, 7.859], [0.0, 3.38, 7.859], [0.0, 6.76, 7.859], [-1.69, 8.45, 7.859], [-5.07, 8.45, 7.859], [1.69, 1.69, 7.859], [1.69, 5.07, 7.859], [-1.69, 5.07, 7.859], [-1.669, 8.454, 10.257], [-5.086, 8.437, 10.23], [1.671, 1.665, 10.247], [1.71, 5.085, 10.27], [-1.688, 5.078, 10.281], [-3.392, 10.115, 10.245], [3.338, 3.372, 10.27], [0.023, 3.402, 10.31], [0.004, 6.764, 10.296], [-3.352, 6.763, 10.292], [-3.382, 6.852, 12.702], [-3.389, 10.112, 12.594], [-6.794, 10.051, 12.67], [0.088, 3.4, 12.694], [0.022, 6.747, 12.683], [-1.62, 8.498, 12.744], [-5.171, 8.406, 12.537], [-5.128, 11.683, 12.714], [1.796, 5.152, 12.706], [-1.723, 5.102, 12.748], [-4.648, 15.553, 14.804], [-4.47, 13.28, 15.362], [-1.842, 14.706, 14.741], [-6.895, 16.91, 15.361], [-3.241, 17.694, 15.349], [-7.064, 20.706, 15.448], [-8.209, 18.799, 14.763], [-5.279, 18.523, 14.767], [-9.183, 21.856, 15.127], [-7.053, 23.066, 15.207], [-2.894, 15.778, 16.681], [-2.868, 13.429, 16.808], [-4.043, 11.18, 16.855], [-5.02, 16.942, 16.677], [-5.12, 14.687, 16.979], [-5.355, 20.895, 16.762], [-6.622, 18.762, 16.798], [-7.509, 15.653, 16.962], [-7.797, 22.18, 17.033], [-8.79, 19.949, 16.812], [-4.101, 15.821, 18.726], [-4.777, 13.455, 18.726], [-2.073, 14.469, 18.726], [-6.129, 17.173, 18.726], [-3.425, 18.187, 18.726], [-7.481, 20.891, 18.726], [-8.157, 18.525, 18.726], [-5.453, 19.539, 18.726], [-9.509, 22.242, 18.726], [-6.805, 23.256, 18.726], [-2.749, 16.328, 20.744], [-3.425, 13.962, 20.744], [-4.101, 11.596, 20.744], [-4.777, 17.68, 20.744], [-5.453, 15.314, 20.744], [-6.129, 21.398, 20.744], [-6.805, 19.032, 20.744], [-7.481, 16.666, 20.744], [-8.157, 22.749, 20.744], [-8.833, 20.384, 20.744]]}, "structure_relaxed_by_DFT": {"cell_angstrom": [[3.38, 3.38, 0.0], [-6.76, 10.139, 0.0], [0.0, 0.0, 26.244]], "elements": ["Ca", "Ca", "Ca", "Ca", "Ca", "O", "O", "O", "O", "O", "Ca", "Ca", "Ca", "Ca", "Ca", "O", "O", "O", "O", "O", "Ca", "Ca", "Ca", "Ca", "Ca", "O", "O", "O", "O", "O", "Ca", "Ca", "Ca", "Ca", "Ca", "O", "O", "O", "O", "O", "Fe", "Fe", "Fe", "Fe", "Fe", "Fe", "Fe", "Fe", "Fe", "Fe", "Fe", "Fe", "Fe", "Fe", "Fe", "Fe", "Fe", "Fe", "Fe", "Fe", "Fe", "Fe", "Fe", "Fe", "Fe", "Fe", "Fe", "Fe", "Fe", "Fe", "Fe", "Fe", "Fe", "Fe", "Fe", "Fe", "Fe", "Fe", "Fe", "Fe"], "positions_angstrom": [[-1.69, 8.449, 5.5], [-5.07, 8.449, 5.5], [-5.07, 11.829, 5.5], [1.69, 5.069, 5.5], [-1.69, 5.069, 5.5], [-3.38, 10.139, 5.522], [-3.38, 13.518, 5.522], [0.0, 3.379, 5.522], [0.0, 6.759, 5.522], [-3.38, 6.759, 5.522], [-3.38, 6.76, 7.859], [-3.38, 10.139, 7.859], [0.0, 0.0, 7.859], [0.0, 3.38, 7.859], [0.0, 6.76, 7.859], [-1.69, 8.45, 7.859], [-5.07, 8.45, 7.859], [1.69, 1.69, 7.859], [1.69, 5.07, 7.859], [-1.69, 5.07, 7.859], [-1.689, 8.442, 10.247], [-5.087, 8.419, 10.233], [1.676, 1.648, 10.25], [1.725, 5.088, 10.239], [-1.673, 5.092, 10.262], [-3.398, 10.104, 10.265], [3.344, 3.358, 10.264], [0.037, 3.4, 10.292], [0.028, 6.77, 10.278], [-3.372, 6.746, 10.275], [-3.427, 6.789, 12.653], [-3.422, 10.061, 12.664], [-6.79, 10.009, 12.619], [0.096, 3.453, 12.642], [0.072, 6.796, 12.636], [-1.663, 8.415, 12.693], [-5.161, 8.378, 12.534], [-5.144, 11.694, 12.708], [1.811, 5.153, 12.66], [-1.641, 5.146, 12.671], [-4.685, 15.479, 14.662], [-4.083, 13.243, 15.492], [-1.968, 14.753, 14.806], [-6.432, 16.937, 15.491], [-3.11, 17.424, 15.466], [-6.973, 20.375, 15.498], [-8.33, 18.429, 14.724], [-5.051, 18.848, 14.814], [-8.9, 21.873, 15.093], [-6.831, 23.163, 15.503], [-2.39, 15.857, 17.26], [-2.803, 13.5, 17.34], [-3.706, 11.209, 17.289], [-4.512, 17.134, 17.31], [-4.982, 14.806, 17.27], [-5.559, 20.928, 17.257], [-6.441, 18.59, 17.269], [-7.127, 16.01, 17.422], [-7.694, 22.185, 17.407], [-8.479, 19.909, 17.312], [-3.664, 15.289, 19.356], [-4.34, 12.923, 19.356], [-1.636, 13.937, 19.356], [-5.692, 16.641, 19.356], [-2.988, 17.655, 19.356], [-7.043, 20.359, 19.356], [-7.719, 17.993, 19.356], [-5.016, 19.007, 19.356], [-9.071, 21.711, 19.356], [-6.367, 22.725, 19.356], [-2.312, 15.796, 21.375], [-2.988, 13.43, 21.375], [-3.664, 11.064, 21.375], [-4.34, 17.148, 21.375], [-5.016, 14.782, 21.375], [-5.692, 20.866, 21.375], [-6.367, 18.5, 21.375], [-7.043, 16.134, 21.375], [-7.719, 22.218, 21.375], [-8.395, 19.852, 21.375]]}, "run_times": ["search of a film's placings with PET-MAD (80 atoms): 88 s on 16 vCPUs (AMD EPYC).", "r²SCAN+rVV10 relaxation of a slab, 5 runs (40 to 80 atoms): 44 to 966 s each on 16 vCPUs (AMD EPYC, Intel Xeon).", "r²SCAN+rVV10 levels of a slab (80 atoms): 107 s on 16 vCPUs (AMD EPYC)."]}